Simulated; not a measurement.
{"formula": "Hf4SnPN2", "space_group": "P-6m2", "property": "electric field gradients and quadrupole couplings", "method": {"name": "r²SCAN", "program": "dft", "known_error": "In our tests on 74 crystals, 83 quadrupole couplings of various elements lay typically 10% from the measured ones, and within 25% four times in five, though small ones can be far off."}, "notes": ["The gradients are for atoms at rest. Vzz is the tensor's principal value of largest size. A coupling is the size of eQVzz/h, for the isotope's tabulated quadrupole moment Q (Stone, IAEA, INDC(NDS)-0833, 2021). A site's number counts its element's sites in the structure's order.", "Spin–orbit coupling is left out, which can move the gradients at and beside Hf and Sn. In our tests it moved some heavy elements' by next to nothing, and Bi's in Bi₂Se₃ by over half."], "caution": "Some of these results are doubtful; see the notes after them.", "values": {"sites": {"Hf1": {"Vzz_1e21_V_per_m2": -2.88, "asymmetry": 0.0, "isotope": "177Hf", "quadrupole_coupling_size_MHz": 235, "highest_NQR_line_MHz": 50.4}, "Hf2": {"Vzz_1e21_V_per_m2": 6.12, "asymmetry": 0.0, "isotope": "177Hf", "quadrupole_coupling_size_MHz": 499, "highest_NQR_line_MHz": 107}, "Sn": {"Vzz_1e21_V_per_m2": -22.8, "asymmetry": 0.0}, "P": {"Vzz_1e21_V_per_m2": 0.72, "asymmetry": 0.0}, "N": {"Vzz_1e21_V_per_m2": -0.27, "asymmetry": 0.0, "Vzz_axis": "along c", "isotope": "14N", "quadrupole_coupling_size_MHz": 0.135, "highest_NQR_line_MHz": 0.101}}}, "structure": {"cell": {"a": 3.326, "c": 13.05}, "sites": [["Hf", "2g", 0, 0, 0.3652], ["Hf", "2h", "1/3", "2/3", 0.1786], ["Sn", "1a", 0, 0, 0], ["P", "1d", "1/3", "2/3", 0.5], ["N", "2i", "2/3", "1/3", 0.2707]], "relaxed_in": "r²SCAN", "starting_structure": "a calculated one from the Open Quantum Materials Database"}, "ground_state": {"method": "r²SCAN", "program": "dft", "energy_above_hull_meV_per_atom": 111, "magnetic_order": "none"}, "notes_on_the_results": {"notes": ["By Löwdin's projections, N's p orbital along the axis of Vzz holds 1.40 electrons, and the two across it 1.38 each on average. These counts move charge from anions to cations, so they compare only between sites with like neighbours, and to about 0.03 electron. In our tests an imbalance of under 0.2 electron followed the gradient poorly.", "At Hf1, Hf2, Sn and P, a coarser mesh of k-points may change the gradient by up to a quarter, or by 0.04 × 10²¹ V/m² where it is small."]}, "run_times": {"this_property": ["r²SCAN single point with electric field gradients (8 atoms, 4,375 k-points): 23 s on 16 vCPUs (AMD EPYC).", "r²SCAN single point with electric field gradients (8 atoms, 1,805 k-points): 35 s on 4 vCPUs (AMD EPYC).", "r²SCAN single point (8 atoms, 900 k-points): 40 s on 4 vCPUs (AMD EPYC).", "Together these used 11 vCPU-minutes."]}}